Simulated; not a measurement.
{"formula": "NaMgVCl6", "space_group": "P-31c", "property": "electric field gradients and quadrupole couplings", "method": {"name": "r²SCAN+U (U = 1 eV on V)", "program": "dft", "known_error": "In our tests on 74 crystals, none a known magnet or with a U, 83 quadrupole couplings lay typically 10% from the measured ones, but small ones can be far off, and in four salts with nearly degenerate d orbitals Fe's Mössbauer splittings were mostly 1.6 to 3 times too large."}, "notes": ["The gradients are for atoms at rest. Vzz is the tensor's principal value of largest size. A coupling is the size of eQVzz/h, for the isotope's tabulated quadrupole moment Q (Stone, IAEA, INDC(NDS)-0833, 2021).", "The gradients are those of the magnetic state, whose order, uneven filling of the orbitals or slight distortion can give a site a gradient or an asymmetry that the structure's symmetry forbids. Where it makes a site's atoms differ, the largest is given. An NQR line leaves out the hyperfine field of that order, which would split it.", "The remaining notes are on the crystal's structure and ground state.", "In our tests on five chlorides and bromides, the gap in r²SCAN with a U was up to 1.5 eV too narrow.", "r²SCAN+U can choose the wrong magnetic order, or give one to a crystal that really has none."], "caution": "Some of these results are doubtful; see the notes after them.", "structure": {"cell": {"a": 6.315, "c": 12.161}, "sites": [["Na", "2b", 0, 0, 0], ["Mg", "2c", "1/3", "2/3", 0.25], ["V", "2d", "2/3", "1/3", 0.25], ["Cl", "12i", 0.012, 0.3639, 0.6377]], "relaxed_in": "r²SCAN+U (U = 1 eV on V)", "starting_structure": "a calculated one from the Alexandria database"}, "values": {"sites": {"Na": {"Vzz_1e21_V_per_m2": -0.23, "asymmetry": 0.0, "isotope": "23Na", "quadrupole_coupling_size_MHz": 0.569, "highest_NQR_line_MHz": 0.284}, "Mg": {"Vzz_1e21_V_per_m2": 0.2, "asymmetry": 0.0, "isotope": "25Mg", "quadrupole_coupling_size_MHz": 0.973, "highest_NQR_line_MHz": 0.292}, "V": {"Vzz_1e21_V_per_m2": 7.59, "asymmetry": 0.0, "isotope": "51V", "quadrupole_coupling_size_MHz": 9.54, "highest_NQR_line_MHz": 2.04}, "Cl": {"Vzz_1e21_V_per_m2": -8.27, "asymmetry": 0.93, "Vzz_axis": "at 90° to its shortest bond (to V)", "isotope": "35Cl", "quadrupole_coupling_size_MHz": 16.3, "highest_NQR_line_MHz": 9.28}}}, "ground_state": {"method": "r²SCAN+U", "program": "dft", "energy_above_hull_meV_per_atom": 0, "magnetic_order": "ferromagnetic", "kind_of_order_is_decided_in_this_method": false}, "notes_on_the_results": {"notes": ["By Löwdin's projections, Cl's p orbital along the axis of Vzz holds 1.95 electrons, and the two across it 1.83 each on average. These counts move charge from anions to cations, so they compare only between sites with like neighbours, and to about 0.03 electron. In our tests an imbalance of under 0.2 electron followed the gradient poorly.", "Where the asymmetry is near 1, Vzz's sign and axis say little.", "The remaining notes are on the crystal's structure and ground state.", "The magnetic order is undecided, since the lowest states are too close to rank with confidence.", "The gap depends on the order: in r²SCAN+U and on the same k-points, another state, with opposed spins and no net moment, has a gap that is 0.17 eV wider.", "The electrons with a U may settle in several states, and this is the lowest that a search found in this cell."]}, "run_times": {"this_property": ["r²SCAN+U single point with electric field gradients (18 atoms, 108 k-points, spin-polarised): 13 s on 16 vCPUs (Intel Xeon).", "r²SCAN+U single point (18 atoms, 108 k-points, spin-polarised): 22 s on 16 vCPUs (Intel Xeon).", "Together these used 9.3 vCPU-minutes."]}}